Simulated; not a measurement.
{"formula": "C18H12CuKN2O2", "space_group": "P-1", "property": "refractive index and optical absorption", "method": {"name": "r²SCAN+rVV10 by independent particles, moved to HSE06's gap, without excitons, local fields, phonons or spin–orbit coupling", "program": "dft", "known_error": "In our tests on 54 crystals with direct gaps over 1.2 eV, it missed the refractive index measured below the gap by 3% on average, while Abbe numbers were about a quarter too high, and absorption near the edge was often only half the measured."}, "notes": ["Local fields would lower the index and the absorption most for light polarised perpendicular to its chains.", "The onsets share the error of HSE06's gap. In our tests on 80 compounds of Cu or Ag, HSE06 missed the measured gap by 0.35 eV on average, and was usually too narrow.", "The remaining notes are on the crystal's structure and ground state.", "r²SCAN binds monovalent Cu in oxides too weakly against divalent Cu and the metal, by about 0.1 eV for each Cu atom in our test against measurement. So it makes Cu₂O unstable against CuO and Cu, though the real one is stable.", "r²SCAN+rVV10 puts Cu's and Ag's filled d levels too high, so such a compound's gap is typically 0.6 to 1.1 eV too narrow, and can close."], "values": {"refractive_index_at_long_wavelengths": 1.98, "electronic_permittivity": 3.92, "refractive_index_at_589_nm": 2.25, "refractive_index_at_589_nm_by_polarisation": {"at 20° from a": 1.91, "at 31° from c": 2.02, "at 50° from b": 2.73}, "birefringence_at_long_wavelengths": 0.394, "birefringence_at_589_nm": 0.824, "abbe_number": null, "onset_of_direct_absorption_at_1_per_μm_eV": 2.33, "onset_above_band_gap_eV": 0.04, "onset_of_direct_absorption_at_10_per_μm_eV": 2.35, "direct_absorption_at_589_nm_per_μm": 0, "efficiency_of_an_ideal_solar_cell_0.5_μm_thick_by_direct_absorption_percent": 15.2}, "structure": {"cell": {"a": 7.269, "b": 10.277, "c": 10.845, "alpha": 72.31, "beta": 71.39, "gamma": 80.5}, "sites": [["K", "2i", 0.2396, 0.0781, 0.4853], ["Cu", "2i", 0.3267, 0.8218, 0.3399], ["C", "2i", 0.0066, 0.4455, 0.7635], ["C", "2i", 0.0423, 0.309, 0.266], ["C", "2i", 0.08, 0.4433, 0.1878], ["C", "2i", 0.0841, 0.7184, 0.603], ["C", "2i", 0.1357, 0.4671, 0.6315], ["C", "2i", 0.1723, 0.603, 0.5508], ["C", "2i", 0.1848, 0.9974, 0.1186], ["C", "2i", 0.1839, 0.1114, 0.0081], ["C", "2i", 0.2372, 0.3593, 0.5756], ["C", "2i", 0.297, 0.7354, 0.8984], ["C", "2i", 0.3047, 0.8523, 0.789], ["C", "2i", 0.3172, 0.207, 0.9698], ["C", "2i", 0.36, 0.3895, 0.4463], ["C", "2i", 0.3831, 0.5264, 0.3721], ["C", "2i", 0.415, 0.7129, 0.9815], ["C", "2i", 0.4416, 0.0717, 0.1556], ["C", "2i", 0.4325, 0.9531, 0.7591], ["C", "2i", 0.4501, 0.1908, 0.0452], ["O", "2i", 0.1227, 0.8418, 0.5277], ["O", "2i", 0.4491, 0.0623, 0.6574], ["N", "2i", 0.2949, 0.6311, 0.4221], ["N", "2i", 0.3111, 0.9762, 0.1896], ["H", "2i", -0.0247, 0.342, 0.8238], ["H", "2i", 0.0819, 0.9201, 0.1507], ["H", "2i", 0.0763, 0.123, 0.9552], ["H", "2i", 0.1077, 0.2235, 0.224], ["H", "2i", 0.1798, 0.4583, 0.0867], ["H", "2i", 0.194, 0.6615, 0.9166], ["H", "2i", 0.21, 0.8643, 0.726], ["H", "2i", 0.2243, 0.2544, 0.6382], ["H", "2i", 0.3179, 0.2961, 0.8846], ["H", "2i", 0.4075, 0.6219, 0.0655], ["H", "2i", 0.4472, 0.3109, 0.4002], ["H", "2i", 0.4797, 0.5512, 0.2702]], "relaxed_in": "r²SCAN+rVV10", "starting_structure": "a measured one from the Crystallography Open Database"}, "ground_state": {"method": "r²SCAN+rVV10", "program": "dft", "energy_above_hull_meV_per_atom": 196, "magnetic_order": "none"}, "notes_on_the_results": {"notes": ["Every transition is moved up by 0.91 eV, which makes the least direct gap 2.33 eV, as in HSE06. The band gap in HSE06 is 2.29 eV, and without phonons nothing is absorbed between the two.", "The transition across r²SCAN+rVV10's least direct gap, at Γ, is weak: its Kane energy 2|p|²/m is 0.26 eV, as a mean over polarisations. The first transition at that point whose mean Kane energy is 1 eV or more lies 2.43 eV higher. But absorption is strong just above that gap, so the transition across the least direct gap doesn't describe the edge.", "Some polarisation reaches 1 per μm at 2.33 eV, and each has done so by 2.81 eV. But they don't all reach it at once until 3.43 eV.", "Up to 9 eV, the mean ε₂, smoothed by 0.1 eV, has 7 peaks, of which the lowest in energy and the most prominent are 2.2 at 2.4 eV, 3.2 at 2.9 eV, 5.6 at 5.0 eV and 5.4 at 6.1 eV.", "The mean index doesn't rise from 656 nm to 486, where it is 2.15 and 1.98, so it has no Abbe number.", "Sunlight (AM1.5G) offers 9.1 mA/cm² above the band gap of 2.29 eV, of which a film 500 nm thick on a mirror, with no reflection at its front, absorbs 8.3. With only the radiative loss of a perfect absorber with that gap, a film's efficiency would be 15.2%.", "The remaining notes are on the crystal's structure and ground state.", "Its volume ends 6% smaller than in the measured structure from which it began. The calculation leaves out thermal and zero-point expansion."]}, "run_times": {"this_property": ["HSE06 single point with band energies (72 atoms, 12 k-points, bands at 6 k-points): 43 s on 32 vCPUs (AMD EPYC).", "r²SCAN+rVV10 single point with independent-particle optics (72 atoms, 24 k-points, 309 bands, k·p interpolation between the k-points): 79 s on 16 vCPUs (AMD EPYC).", "r²SCAN+rVV10 single point with independent-particle optics (72 atoms, 24 k-points, 1 k-point for the optics, 86 empty bands): 47 s on 16 vCPUs (AMD EPYC).", "Together these used 57 vCPU-minutes."]}}